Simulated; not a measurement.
{"formula": "ScRhIn", "space_group": "Pnma", "property": "optical response and colour of a metal", "method": {"name": "r²SCAN", "program": "dft", "known_error": "In our tests on 21 metals, its reflectance near 633 nm missed the measured one by 4 percentage points in the median, but by 19 to 28 in copper, TiN and AuAl₂, and in an earlier test by 38 in VN."}, "notes": ["The spectrum is that of independent particles, without local fields or spin–orbit coupling. The free electrons' damping isn't calculated, but taken as 0.1 eV. The transitions between bands are smeared by 0.1 eV, and their lifetimes, which would smooth peaks and dips, are left out.", "A reflectance is a flat surface's at normal incidence, and the colour is that of its mirror reflection in daylight. They and ε are means over polarisations. The film is free-standing and has that mean ε, and the sunlight is AM1.5G. The sphere is far smaller than the wavelength, and a value for a range is a mean over photon energy.", "The lowest plasmon is taken as the first energy at which ε₁ rises through zero with an ε₂ under 2, or under 5 if that zero is sharp. The strongest peak of energy loss can lie far higher. Over 8 eV ε₁ often grazes zero, so the plasmon can be many eV wide, and another zero could have counted. Its energy hasn't been tested against measurement."], "structure": {"cell": {"a": 6.61, "b": 3.908, "c": 8.902}, "sites": [["Sc", "4c", 0.0266, 0.25, 0.1801], ["Rh", "4c", 0.2526, 0.25, 0.8424], ["In", "4c", 0.1575, 0.25, 0.5509]], "relaxed_in": "r²SCAN", "starting_structure": "a calculated one from the Alexandria database"}, "values": {"unscreened_plasma_energy_of_free_electrons_eV": 3.47, "least_unscreened_plasma_energy_over_polarisations_eV": 2.38, "polarisation_of_plasmon_and_onset": "along b", "lowest_plasmon_eV": 13.51, "interband_onset_eV": null, "reflectance_percent": {"450 nm": 55, "550 nm": 55, "633 nm": 56, "650 nm": 56}, "permittivity_at_633_nm": {"ε1": 1.9, "ε2": 24}, "interband_ε2": {"0.5 eV": 56, "0.75 eV": 45, "1 eV": 34, "1.25 eV": 27, "1.5 eV": 24, "2 eV": 23, "3 eV": 16, "5 eV": 7.4}, "colour_CIELAB": {"L*": 79, "a*": 0, "b*": 1, "C*": 1}, "sunlight_absorbed_by_an_opaque_piece_percent": 42, "daylight_through_a_10_nm_film_percent": 20, "width_of_hyperbolic_range_eV": 0.0, "absorption_of_a_small_sphere_in_water_um2_per_um3": {"400 to 700 nm": 13, "700 to 1350 nm": 4.8}, "mean_interband_ε2_from_800_to_2500_nm": 35}, "ground_state": {"method": "r²SCAN", "program": "dft", "energy_above_hull_meV_per_atom": 71, "magnetic_order": "none"}, "notes_on_the_results": {"notes": ["The free electrons' plasma energy is 3.47 eV (2.9 along a, 4.7 along b and 2.4 along c). The plasmon is given for light polarised along b, where the crystal conducts best. That polarisation's ε₁ first rises through zero at 1.34 eV, but with an ε₂ of 20 that is too damped to count as a plasmon. The lowest zero that is sharp, or has little loss, is the plasmon at 13.51 eV.", "For light polarised along b, the ε₂ of the transitions between bands is already over 1 at 0.3 eV, the lowest energy that is looked at, so no onset is given. A clear window, in which it stays under 1 just above the plasmon, is looked for only where the plasmon lies under 5 eV.", "At 633 nm, by axis, ε is −3.1 + 20i along a, 0.37 + 26i along b and 8.5 + 25i along c. Depending on the polarisation, it reflects 57% along a, 58% along b and 53% along c, a contrast of 4 points by the unrounded values.", "The absorption of a small sphere of it in water has no strong, clear peak between 0.5 and 5 eV, but rises to 72 μm² per μm³ by 5 eV. The sphere's plasmon needs ε₁ near −3.5 and a small ε₂.", "From 0.3 eV, the lowest energy that is looked at, to 2.66 eV, ε₁ is negative for one polarisation and positive for another. But to count as hyperbolic it has to be larger in size than ε₂ in both, and no such range is 0.05 eV wide. Within that stretch it comes nearest at 0.64 eV, where ε is 0.02 + 76i along a, −25 + 52i along b and 15 + 31i along c."]}, "run_times": {"this_property": ["r²SCAN single point with independent-particle optics (12 atoms, 270 k-points, 135-point k-mesh for the optics, 191 bands, k·p interpolation between the k-points): 1.8 min on 4 vCPUs (Intel Xeon)."]}}